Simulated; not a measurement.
{"formula": "Ca3Ag3Sn", "space_group": "C2/m", "property": "relaxed structure and formation energy", "method": {"name": "r²SCAN", "program": "dft", "known_error": "On alloys and other crystals with few anions or none in our tests, it missed measured formation enthalpies by 0.05 eV per atom and volumes by 1.5% on average. Its competing phases and elements may have used any of our builds. Put on one zero, their energies agreed within 0.13 meV per atom in nine of ten, but about one magnetic run in fifty ended in another state."}, "notes": ["A learned potential took the relaxation's first steps, and DFT finished it. No distortion of lower symmetry was looked for, except any that an order of spins or orbitals brings, so the crystal may be unstable against one.", "The values with spin–orbit coupling rest on a further run, with no atom moved. All the others leave it out.", "The hull is built from a list of measured and predicted phases of these elements, in the same method. Most of those were relaxed by a learned potential and then loosely by DFT, which in a few left the potential's cell as it was.", "In our tests the cohesive energies of 22 transition metals missed by 0.4 eV per atom on average, and a compound carries its elements' errors in proportion.", "The states at the Fermi level are averaged over about 0.1 eV.", "A label such as Ca1 counts that element's sites, in the structure's order.", "The formation energy is relative to fcc Ca, fcc Ag and grey Sn.", "Our list of phases has no other structure of this formula, so none was compared.", "r²SCAN puts grey tin, the reference for Sn, about 0.1 eV per atom too far below white tin, the metal (against the real difference in Mehl et al., arXiv:2010.07168). So a metal's formation energy can be about 0.1 eV too high for each Sn atom, as our fit to measured intermetallics also finds, with a wide scatter. That changes its energy above the hull only where elemental Sn is a competing phase."], "values": {"formation_energy_eV_per_atom": -0.365, "energy_above_hull_meV_per_atom": 97, "cohesive_energy_eV_per_atom": 2.95, "band_gap_eV": 0.0, "states_at_fermi_level_per_eV_per_atom": 0.47, "unenhanced_sommerfeld_coefficient_mJ_per_K2_per_mol_of_atoms": 1.12, "density_g_per_cm3": 5.03, "volume_Å3_per_atom": 26.52, "magnetic_order": "none", "formation_energy_with_spin_orbit_eV_per_atom": -0.366, "band_gap_with_spin_orbit_eV": 0.0, "states_at_fermi_level_with_spin_orbit_per_eV_per_atom": 0.48, "dimensions_of_bonding": 3, "is_polar": false, "nearest_neighbours_Å": {"Ag–Sn": 2.75, "Ag–Ag": 2.76, "Ca–Ag": 3.17}, "neighbours": {"Ca1": "7 Ag at 3.17 to 3.60 Å, 4 Sn (1 at 3.26, 2 at 3.28 and 1 at 3.65 Å) and 4 Ca (1 at 3.76, 1 at 3.94 and 2 at 4.06 Å)", "Ca2": "7 Ag at 3.19 to 3.33 Å and 6 Ca at 3.90 to 4.00 Å", "Ca3": "6 Ag at 3.18 to 3.45 Å, 2 Sn at 3.31 Å and 6 Ca at 3.92 to 4.06 Å", "Ag1": "3 Sn (2 at 2.75 and 1 at 2.96 Å), 1 Ag at 2.84 Å and 6 Ca at 3.17 to 3.60 Å", "Ag2": "2 Ag at 2.76 and 2.77 Å (105° apart) and 7 Ca at 3.19 to 3.33 Å", "Ag3": "1 Ag at 2.76 Å, 1 Sn at 2.83 Å (Ag–Ag–Sn 108°) and 7 Ca (1 at 3.18, 2 at 3.24 and 4 at 3.34 Å)", "Sn": "4 Ag (2 at 2.75, 1 at 2.83 and 1 at 2.96 Å) and 6 Ca at 3.26 to 3.65 Å"}, "lowest_mixture_of_other_formulas": [{"formula": "Ca2Ag7", "space_group": "Cmcm", "share_of_atoms": 0.429, "formation_energy_eV_per_atom": -0.218, "structure_is_from": "the Materials Project"}, {"formula": "Ca2Sn", "space_group": "Pnma", "share_of_atoms": 0.429, "formation_energy_eV_per_atom": -0.766, "structure_is_from": "the Materials Project"}, {"formula": "CaAg2", "space_group": "Imma", "share_of_atoms": 0.143, "formation_energy_eV_per_atom": -0.28, "structure_is_from": "the Materials Project"}], "energy_above_that_mixture_meV_per_atom": 97}, "structure": {"cell": {"a": 11.272, "b": 4.519, "c": 15.374, "beta": 108.5}, "sites": [["Ca", "4i", 0.0309, 0, 0.3867], ["Ca", "4i", 0.1089, 0, 0.9236], ["Ca", "4i", 0.2447, 0, 0.2274], ["Ag", "4i", 0.3675, 0, 0.4634], ["Ag", "4i", 0.3924, 0, 0.9251], ["Ag", "4i", 0.4739, 0, 0.774], ["Sn", "4i", 0.26, 0, 0.6162]], "relaxed_in": "r²SCAN", "before_relaxation": {"source": "a calculated one from the Alexandria database", "space_group": "C2/m", "cell": {"a": 11.352, "b": 4.586, "c": 15.296, "beta": 108.67}, "sites": [["Ca", "4i", 0.0314, 0, 0.3861], ["Ca", "4i", 0.1082, 0, 0.9237], ["Ca", "4i", 0.2434, 0, 0.2266], ["Ag", "4i", 0.3676, 0, 0.4612], ["Ag", "4i", 0.3886, 0, 0.9253], ["Ag", "4i", 0.4775, 0, 0.7739], ["Sn", "4i", 0.2598, 0, 0.6165]]}}, "notes_on_the_results": {"notes": ["No lower state came from starting with parallel spins."]}, "run_times": {"relaxation_and_ground_state": ["The learned potential PET-MAD, first guess at the structure, which DFT may not use (14 atoms): 19 s on 4 vCPUs (AMD EPYC).", "r²SCAN single point (14 atoms, 30 k-points, spin-polarised): 67 s on 4 vCPUs (Intel Xeon).", "r²SCAN single point, 4 runs (14 atoms): from 13 s (120 k-points, light settings) to 40 s (288 k-points) on 16 vCPUs (Intel Xeon), summing to 1.9 min.", "r²SCAN relaxation, 2 runs (14 atoms): 24 s (120 k-points, 4 steps) and 55 s (288 k-points, 5 steps) on 16 vCPUs (Intel Xeon).", "r²SCAN single point with band energies (14 atoms, 144 k-points, bands at 215 k-points): 67 s on 16 vCPUs (Intel Xeon).", "r²SCAN single point with density of states (14 atoms, 64 k-points, 512-point k-mesh for the density of states): 39 s on 16 vCPUs (Intel Xeon).", "r²SCAN+SOC single point with density of states (14 atoms, 64 k-points, 512-point k-mesh for the density of states): 86 s on 16 vCPUs (Intel Xeon).", "Together these used 1.8 vCPU-hours."]}}